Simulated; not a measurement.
{"formula": "La3Zn3Ge", "space_group": "Imm2", "property": "magnetic ground state among collinear orders", "method": {"name": "r²SCAN", "program": "dft", "known_error": "On metals with no moment on V to Ni or in an f shell in our tests, it told rightly whether a magnet has a net moment or is an antiferromagnet in 4 of 7, gave moments to 7 of 18 that have no magnetic order, and made weak magnets' moments several times too large. Its competing phases and elements may have used any of our builds. Put on one zero, their energies agreed within 0.13 meV per atom in nine of ten, but about one magnetic run in fifty ended in another state."}, "notes": ["The moments are spins alone, and a site's is that within a sphere whose radius is about 0.4 of its atom's shortest bond.", "A label such as La1 counts that element's sites, in the structure's order.", "r²SCAN can give a metal moments that are too large, or that the real one lacks, and can choose the wrong order."], "caution": "Some of these results are doubtful; see the notes after them.", "values": {"magnetic_order": "antiferromagnetic", "kind_of_order_is_decided_in_this_method": false, "net_moment_μB_per_formula_unit": 0.0, "site_moments_μB": {"La1": [0.09, -0.09], "La2": [0.18, -0.18], "La3": [0.1, -0.1], "Zn1": [0.04, -0.04], "Zn3": [0.03, -0.03]}, "list_of_orders": [{"order": "parallel spins", "energy_meV_per_magnetic_atom": 0}, {"order": "the ground state's order", "energy_meV_per_magnetic_atom": 1.8}, {"order": "spins opposed in half of the La2–La2 pairs at 4.34 Å (0.2 μB on only 1/4 of the La)", "energy_meV_per_magnetic_atom": 7.7}, {"order": "no moments", "energy_meV_per_magnetic_atom": 41}]}, "structure": {"cell": {"a": 4.298, "b": 4.26, "c": 19.903}, "sites": [["La", "2a", 0, 0, 0], ["La", "2a", 0, 0, 0.3734], ["La", "2b", 0, 0.5, 0.1776], ["Zn", "2a", 0, 0, 0.5481], ["Zn", "2a", 0, 0, 0.8181], ["Zn", "2b", 0, 0.5, 0.7488], ["Ge", "2b", 0, 0.5, 0.6215]], "relaxed_in": "r²SCAN", "starting_structure": "a calculated one from the Alexandria database"}, "ground_state": {"method": "r²SCAN", "program": "dft", "energy_above_hull_meV_per_atom": 91}, "notes_on_the_results": {"notes": ["By their coarse meshes of k-points, the list's energies can be several meV off.", "The magnetic order is undecided, since the lowest states are too close to rank with confidence. One of them has a net moment of 1.2 μB per formula unit, and the values are for another. Spins are parallel out to 6.18 Å, and opposed in all of the La2–La3 pairs at 6.42 Å and in none at 7.48 Å. The spins form (001) layers 3.9 to 6.1 Å apart, two up and two down.", "This is the lowest state found from seven collinear starts. The list's distances and energies, per magnetic atom, are from rougher runs with fewer k-points, on the structure relaxed from parallel spins. With the two compared states relaxed and with the full k-points, this state lies 0.8 meV per magnetic atom below parallel spins. The atoms that count as magnetic here are 2/3 of the La."]}}